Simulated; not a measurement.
{"formula": "Ag4O3", "space_group": "C2/c", "property": "Bader charges", "method": {"name": "r²SCAN, with Bader's analysis of the density", "program": "our DFT code", "known_error": "In our tests on over 100 crystals, our DFT code's and VASP's mean charges of an element differed by 0.01 e in the median, and by about 0.3 e at most, in perchlorates, where our DFT code's match a calculation with all the electrons."}, "notes": ["Sites are numbered by element in the order of the structure's list, and are given only where an element's atoms differ by 0.05 e or more.", "A Bader charge is not an oxidation state: in a salt it's usually smaller, and in an alloy it also counts how the atoms share the space.", "Our own script averages the atoms' charges, and gives any maximum of the density on a bond between two like atoms of a non-metal or metalloid to those atoms.", "Electrons between the atoms, as in an electride, count as an atom's unless the density has a maximum there.", "The remaining notes are on the crystal's structure and ground state.", "Without a U, r²SCAN can turn an insulating oxide or halide with moments into a metal."], "caution": "The crystal's structure or ground state is in some doubt; see the notes after the results.", "structure": {"cell": {"a": 9.281, "b": 8.983, "c": 6.812, "beta": 127.71}, "sites": [["Ag", "4a", 0, 0, 0], ["Ag", "4b", 0, 0.5, 0], ["Ag", "4c", 0.25, 0.25, 0], ["Ag", "4d", 0.25, 0.25, 0.5], ["O", "4e", 0, 0.1451, 0.25], ["O", "8f", 0.2414, 0.3837, 0.2397]], "relaxed_in": "r²SCAN", "starting_structure": "a calculated one, made by putting other elements into a structure from the Materials Project or the Crystallography Open Database and relaxing it with the learned potential PET-OMat"}, "values": {"mean_charges_e": {"Ag": 0.71, "O": -0.95}, "charges_of_unlike_sites_e": {"Ag1": 0.85, "Ag2": 0.52, "Ag3": 0.51, "Ag4": 0.96, "O1": -0.91, "O2": -0.97}, "mean_basin_volumes_Å3": {"Ag": 19.3, "O": 11.7}}, "ground_state": {"method": "r²SCAN", "program": "our DFT code", "energy_above_hull_meV_per_atom": 17, "magnetic_order": "antiferromagnetic"}, "notes_on_the_results": {"notes": ["The remaining notes are on the crystal's structure and ground state.", "The crystal's relaxation began in space group I4_1/amd with 14 atoms in the primitive cell, and didn't keep that symmetry.", "DFT often gives a metal weak moments that the real one lacks, so this one's may not be real.", "Against the structure on which the magnetic orders were first compared, the lowest one's relaxation strains the crystal by up to 5.0% and shifts atoms by up to 0.18 Å."]}, "run_times": {"this_property": ["Our DFT code, r²SCAN single point with Bader charges (28 atoms, 256 k-points, spin-polarised): 1.9 min on 16 vCPUs (AMD EPYC)."]}}